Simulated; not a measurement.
{"formula": "LaY3Ni8", "space_group": "R3m", "property": "plasma frequency and Fermi velocity", "method": {"name": "r²SCAN", "program": "The DFT code and BoltzTraP2 26.3.1", "known_error": "In our tests on 28 metals, its plasma frequencies missed the measured ones by 13% in the median and were mostly too high, most of all in the magnets Fe and FeSn, at 1.7 and 2.6 times the measured."}, "notes": ["BoltzTraP2 interpolated the bands from 2128 irreducible k-points. The sums over the Fermi surface are at 300 K, without spin–orbit coupling. The plasma frequency is Drude's, unscreened. All electrons are taken to have one mean free path λ, which isn't calculated. Correlations that make electrons heavier are left out."], "values": {"plasma_frequency_eV": 2.48, "rms_fermi_velocity_1e5_m_per_s": 3.19, "resistivity_times_mean_free_path_1e-16_ohm_m2": 27.3, "lowest_plasma_frequency_eV": 2.43, "highest_plasma_frequency_eV": 2.51, "resistivity_times_mean_free_path_along_best_axis_1e-16_ohm_m2": 26.6, "resistivity_times_mean_free_path_along_worst_axis_1e-16_ohm_m2": 28.8}, "structure": {"cell": {"a": 5.069, "c": 24.827}, "sites": [["La", "3a", 0, 0, 0], ["Y", "3a", 0, 0, 0.1257], ["Y", "3a", 0, 0, 0.5004], ["Y", "3a", 0, 0, 0.6249], ["Ni", "3a", 0, 0, 0.3123], ["Ni", "3a", 0, 0, 0.8128], ["Ni", "9b", 0.1662, 0.8338, 0.3976], ["Ni", "9b", 0.1684, 0.8316, 0.8947]], "relaxed_in": "r²SCAN", "starting_structure": "a calculated one from the Alexandria database"}, "ground_state": {"method": "r²SCAN", "program": "dft", "energy_above_hull_meV_per_atom": 16, "magnetic_order": "none"}, "notes_on_the_results": {"notes": ["The plasma frequency is 2.51 eV in the ab plane and 2.43 along c, with a root mean square of 2.48. On their own k-mesh, these sums have 0.36 states per eV and atom at the Fermi level.", "The resistivity times λ is 26.6 × 10⁻¹⁶ Ω m² in the ab plane and 28.8 along c, with a harmonic mean of 27.3."]}, "run_times": {"this_property": ["r²SCAN single point with band energies (12 atoms, 256 k-points, bands at 58 k-points): 46 s on 4 vCPUs (AMD EPYC).", "r²SCAN single point with band energies, 10 runs (12 atoms, 256 k-points): from 17 s (bands at 132 k-points) to 58 s (bands at 826 k-points) on 16 vCPUs (AMD EPYC), summing to 6.3 min.", "BoltzTraP2, band interpolation and Boltzmann transport, 5 runs (12 atoms, 9 bands): from 4 s (58 irreducible k-points) to 27 s (2,128 irreducible k-points) on 4 vCPUs (Intel Xeon), summing to 45 s.", "Together these used 1.8 vCPU-hours."]}}